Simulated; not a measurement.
{"material": "amorphous Si₇₃Mg₂₇ oxynitride with 23% N", "family": "silicate glasses and oxynitrides", "design": {"base": "Si", "second": "Mg", "second_percent": 27, "third": null, "third_percent": 0, "fourth": null, "fourth_percent": 0, "nitrogen": 23}, "nominal_atomic_percent": {"Mg": 10.58, "N": 13.99, "O": 46.82, "Si": 28.61}, "method": "One cell of this glass, which learned potentials quenched from the melt and DFT then relaxed. One cell's values scatter about the glass's. Springs kept the hot anions from pairing. So fast a quench leaves more disorder than a real glass has, and the composition may really crystallise or unmix. VASP then calculated the cells in r²SCAN+rVV10 at one k-point, without spin. A cell counts as relaxed if no force is over 0.15 eV/Å. A learned potential proposes how the ions follow a strain or a field, and directions in which it slides are pinned. That can leave one cell's modulus a fifth too high. The moduli are Voigt's averages, an upper bound. Neighbours are counted within 1.32 times the cation's usual distance to its three nearest anions, and their means are over the cations. The mean bond length averages each kind of bond's median. The formation energy is from the elements' crystals and molecules, whose runs had their own cutoff and k-meshes, with no correction. The electrons' responses are plain r²SCAN's. The spectrum is of independent electrons on a finer mesh, with the empty bands raised by HSE06's shift. Tauc's line is fitted where α is 30,000 to 200,000 per cm, and no gap is given where it ends well below the cells' lowest transitions. The index is at 633 nm, from ε∞ in a finite field, with that spectrum's dispersion.", "check_against_measurements": {"summary": "Against measurements on dense films and bulk glasses of oxides and oxynitrides, this method's mean error, and its root-mean-square error in a change, were: density 1% low and 5% (45 cases); Young's modulus 18% low and 21% (29 cases); index 1% high and 3% (34 cases); dielectric constant κ 3% low and 37% (76 cases); Tauc gap 13% low and 23% (31 cases, and 1 with no value). Over amorphous materials of all sorts, they were 1% high and 2% for 50 bond lengths, and 1% high and 13% for 53 coordination numbers. No formation energy or thermal conductivity was compared.", "properties": {"density": {"bar": "met", "least_change_taken_as_resolved": "12%"}, "Young's modulus": {"bar": "missed, with an error in a change of 21% (23% among films), against a bar of 11% and 64% for predicting no change", "least_change_taken_as_resolved": "26%"}, "refractive index": {"bar": "missed, with an error in a change of 4.1% among films, against a bar of 3.5% and 19% for predicting no change", "least_change_taken_as_resolved": "7%"}, "dielectric constant κ": {"bar": "missed, with an error in a change of 37% (45% among films), against a bar of 15% and 90% for predicting no change", "least_change_taken_as_resolved": "45%"}, "Tauc gap": {"bar": "missed, with an error in a change of 23%, against a bar of 9% and 39% for predicting no change", "least_change_taken_as_resolved": "26%"}, "mean bond length": {"bar": "missed, with an error in a change of 2.7% among films, against a bar of 2% and 22% for predicting no change", "least_change_taken_as_resolved": "4%"}, "mean coordination number": {"bar": "missed, with an error in a change of 13% (15% among films), against a bar of 10% and 69% for predicting no change", "least_change_taken_as_resolved": "17%"}}}, "atoms_in_the_cell": {"Mg": 10, "N": 14, "O": 47, "Si": 29}, "density_g_per_cm3": 2.532, "youngs_modulus_gpa": 91.056, "mean_coordination": 4.077, "mean_bond_length_angstrom": 1.767, "formation_energy_ev_per_atom": -2.463, "static_dielectric_constant": 6.168, "refractive_index": 1.619, "tauc_gap_ev": 5.652, "bulk_modulus_gpa": 63.18, "shear_modulus_gpa": 36.139, "electronic_dielectric_constant": 2.579, "hse06_gap_between_levels_at_gamma_ev": 4.864, "failures": [], "structure_from_the_learned_potential": {"cubic_cell_side_angstrom": 10.985, "positions_angstrom": {"Mg": [[3.984, 7.793, 4.585], [3.548, 9.198, 10.597], [0.104, 9.399, 0.938], [1.275, 7.157, 7.386], [9.393, 6.214, 8.668], [3.639, 1.957, 5.286], [10.384, 3.346, 4.618], [6.154, 0.184, 1.16], [7.834, 8.547, 0.115], [2.939, 3.625, 0.423]], "N": [[6.933, 10.477, 7.456], [0.433, 4.977, 4.081], [5.128, 3.491, 5.549], [5.862, 2.023, 7.739], [0.335, 2.073, 5.855], [7.362, 6.863, 2.437], [5.062, 5.094, 3.138], [9.098, 6.027, 6.703], [2.522, 10.797, 9.751], [9.57, 7.085, 4.065], [2.373, 1.781, 0.943], [4.097, 2.225, 9.936], [0.579, 0.442, 7.749], [9.183, 0.291, 5.906]], "O": [[0.088, 4.363, 10.854], [7.664, 4.052, 3.257], [0.818, 10.924, 2.487], [5.238, 7.536, 1.048], [3.939, 6.099, 5.417], [6.255, 8.981, 9.836], [6.901, 9.444, 1.613], [0.397, 5.839, 8.653], [6.193, 6.016, 9.954], [4.44, 4.229, 8.142], [0.746, 7.409, 2.865], [2.485, 4.652, 2.088], [9.171, 7.808, 9.722], [9.669, 5.783, 1.623], [4.115, 5.383, 0.482], [1.523, 8.857, 8.078], [9.198, 3.179, 1.322], [8.971, 1.968, 3.726], [8.44, 10.26, 9.813], [2.521, 2.496, 7.513], [7.309, 5.841, 5.068], [8.619, 4.952, 10.296], [4.474, 0.37, 6.063], [10.965, 9.819, 9.925], [4.321, 10.871, 0.613], [6.618, 3.285, 9.956], [8.004, 8.556, 5.725], [1.031, 7.237, 5.528], [0.167, 3.173, 8.463], [9.465, 8.401, 1.476], [3.287, 7.003, 2.678], [9.521, 9.338, 7.612], [2.527, 9.146, 3.656], [6.698, 4.669, 1.107], [3.802, 7.449, 9.803], [6.359, 0.639, 9.987], [6.913, 4.522, 7.406], [5.421, 8.477, 3.626], [6.835, 1.195, 5.338], [2.961, 3.763, 4.377], [0.925, 2.708, 2.986], [8.595, 3.286, 5.8], [0.701, 10.353, 5.156], [1.991, 8.753, 1.004], [2.578, 0.873, 3.762], [7.013, 1.703, 1.897], [2.285, 4.119, 9.593]], "Si": [[1.693, 1.403, 2.367], [0.894, 2.113, 7.444], [7.985, 4.824, 6.234], [6.885, 10.262, 9.176], [5.76, 2.036, 9.422], [0.247, 6.643, 4.288], [2.116, 8.081, 2.424], [9.084, 7.122, 2.412], [6.193, 8.168, 2.3], [4.365, 4.725, 4.747], [8.356, 1.669, 5.245], [3.265, 0.848, 10.812], [1.294, 10.244, 8.798], [1.654, 10.492, 3.898], [4.87, 6.704, 10.652], [5.591, 3.609, 7.115], [10.898, 0.437, 6.136], [3.353, 3.203, 8.719], [8.51, 7.014, 5.403], [8.343, 9.896, 6.603], [9.644, 4.559, 0.607], [9.599, 9.268, 9.22], [3.858, 5.609, 2.083], [6.725, 5.243, 2.654], [1.663, 4.124, 3.441], [0.681, 4.432, 9.34], [5.915, 0.686, 6.63], [6.981, 4.726, 10.531], [8.098, 2.676, 2.455]]}}, "structure_relaxed_by_dft": {"cubic_cell_side_angstrom": 10.957, "positions_angstrom": {"Mg": [[3.94, 7.775, 4.608], [3.523, 9.173, 10.574], [0.116, 9.385, 0.933], [1.272, 7.139, 7.362], [9.364, 6.197, 8.643], [3.61, 1.961, 5.282], [10.353, 3.334, 4.581], [6.124, 0.176, 1.17], [7.821, 8.52, 0.128], [2.955, 3.622, 0.42]], "N": [[6.902, 10.44, 7.435], [0.432, 4.973, 4.072], [5.124, 3.472, 5.535], [5.857, 2.014, 7.723], [0.331, 2.07, 5.827], [7.347, 6.858, 2.432], [5.059, 5.074, 3.135], [9.087, 6.01, 6.671], [2.518, 10.775, 9.719], [9.554, 7.089, 4.057], [2.351, 1.788, 0.933], [4.09, 2.224, 9.92], [0.569, 0.456, 7.732], [9.15, 0.282, 5.888]], "O": [[0.108, 4.358, 10.837], [7.668, 4.037, 3.257], [0.805, 10.891, 2.478], [5.214, 7.505, 1.058], [3.904, 6.067, 5.42], [6.241, 8.928, 9.822], [6.877, 9.419, 1.613], [0.397, 5.839, 8.628], [6.186, 6.0, 9.925], [4.448, 4.222, 8.126], [0.737, 7.396, 2.84], [2.487, 4.632, 2.08], [9.15, 7.783, 9.7], [9.65, 5.776, 1.625], [4.114, 5.363, 0.471], [1.493, 8.838, 8.053], [9.194, 3.163, 1.318], [8.951, 1.944, 3.705], [8.413, 10.23, 9.784], [2.519, 2.498, 7.489], [7.289, 5.817, 5.038], [8.611, 4.937, 10.266], [4.436, 0.37, 6.052], [10.936, 9.81, 9.906], [4.295, 10.84, 0.633], [6.619, 3.265, 9.94], [7.96, 8.527, 5.707], [1.069, 7.239, 5.495], [0.168, 3.183, 8.437], [9.441, 8.399, 1.464], [3.272, 6.974, 2.679], [9.495, 9.309, 7.586], [2.523, 9.124, 3.641], [6.703, 4.661, 1.117], [3.783, 7.432, 9.771], [6.316, 0.611, 9.966], [6.918, 4.508, 7.395], [5.377, 8.453, 3.631], [6.806, 1.183, 5.316], [2.955, 3.736, 4.361], [0.9, 2.702, 2.983], [8.573, 3.267, 5.777], [0.699, 10.321, 5.153], [1.996, 8.73, 0.987], [2.571, 0.878, 3.753], [6.979, 1.708, 1.88], [2.289, 4.123, 9.568]], "Si": [[1.677, 1.405, 2.359], [0.888, 2.121, 7.415], [7.978, 4.805, 6.211], [6.857, 10.217, 9.152], [5.747, 2.023, 9.405], [0.254, 6.636, 4.274], [2.116, 8.058, 2.41], [9.066, 7.121, 2.407], [6.167, 8.152, 2.312], [4.355, 4.704, 4.741], [8.329, 1.654, 5.225], [3.248, 0.844, 10.789], [1.287, 10.23, 8.774], [1.647, 10.465, 3.893], [4.861, 6.692, 10.617], [5.594, 3.6, 7.097], [10.862, 0.438, 6.123], [3.354, 3.2, 8.699], [8.488, 6.998, 5.383], [8.311, 9.864, 6.58], [9.632, 4.551, 0.611], [9.579, 9.245, 9.194], [3.862, 5.593, 2.076], [6.724, 5.237, 2.67], [1.657, 4.114, 3.431], [0.69, 4.435, 9.321], [5.886, 0.682, 6.611], [6.972, 4.71, 10.51], [8.082, 2.664, 2.44]]}}, "run_times": ["melt and quench on the learned potential PET-MAD-S 1.6 (with VASP's single points, to correct its pressure), 6 runs (99 to 102 atoms): 2,831 to 7,971 s each on 4 vCPUs (AMD EPYC, Intel Xeon).", "r²SCAN+rVV10 relaxation in VASP, 6 runs (99 to 102 atoms): 210 to 701 s each on 16 vCPUs (AMD EPYC, Intel Xeon).", "r²SCAN response to a field in VASP, 4 runs (99 to 102 atoms): 970 to 1,853 s each on 16 vCPUs (AMD EPYC).", "r²SCAN+rVV10 force constants in VASP, 4 runs (99 to 102 atoms): 534 to 832 s each on 16 vCPUs (AMD EPYC).", "r²SCAN+rVV10 elastic constants in VASP, 6 runs (99 to 102 atoms): 567 to 904 s each on 16 vCPUs (AMD EPYC, Intel Xeon).", "HSE06 levels in VASP, 4 runs (99 to 102 atoms): 84 to 164 s each on 16 vCPUs (AMD EPYC, Intel Xeon).", "r²SCAN optical spectrum in VASP, 4 runs (99 to 102 atoms): 337 to 679 s each on 16 vCPUs (AMD EPYC, Intel Xeon).", "r²SCAN response to a field in VASP (again, by damped steps, as the Born charges had missed their sum rule) (100 atoms): 1,496 s on 16 vCPUs (AMD EPYC)."]}